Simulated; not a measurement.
{"formula": "Ag2CuNiF6", "space_group": "P2_1/c", "property": "magnetic ordering temperature, exchange couplings and magnons", "method": {"name": "r²SCAN+U (U = 3 eV on Cu and 2.4 eV on Ni) fit to collinear orders' energies, with a classical Monte Carlo", "program": "The DFT code and UppASD 6.0.2", "known_error": "On oxides and fluorides with a U it was mostly too low, and came within a quarter of the measured ordering temperature for 7 of 9 in our first test but only 1 of 11 in a second, where it gave 0.1 to 2 times the measured one, and it was far too high for a ferromagnetic iodide."}, "notes": ["The couplings are from the energies of collinear orders, with the relaxed crystal held. 24 runs were made, in cells of up to 40 atoms. The k-meshes have 24 to 36 points.", "The Curie–Weiss temperature is much rougher than an ordering temperature, and can have the wrong sign where couplings compete.", "With a U the couplings and magnons may still be too strong. Classical spins order too low, which can hide that in the temperature.", "The remaining notes are on the crystal's structure and ground state.", "In our tests on five chlorides and bromides, the gap in r²SCAN with a U was up to 1.5 eV too narrow. We have tested no fluoride, whose gap may be several eV too narrow.", "r²SCAN+U can choose the wrong magnetic order, or give one to a crystal that really has none.", "Where Cu is beyond divalent, the gap and the moments can be false: r²SCAN with a U gave both to LaCuO₃, whose films are paramagnetic metals (Wang et al., arXiv:2504.07369, 2025)."], "structure": {"cell": {"a": 5.401, "b": 5.411, "c": 9.986, "beta": 123.04}, "sites": [["Ag", "4e", 0.2563, 0.0285, 0.7498], ["Cu", "2a", 0, 0, 0], ["Ni", "2d", 0.5, 0, 0.5], ["F", "4e", 0.2074, 0.0127, 0.2663], ["F", "4e", 0.2218, 0.7041, 0.0295], ["F", "4e", 0.3261, 0.1934, 0.0303]], "relaxed_in": "r²SCAN+U (U = 3 eV on Cu and 2.4 eV on Ni)", "starting_structure": "a calculated one from the Alexandria database"}, "values": {"neel_temperature_K": null}, "ground_state": {"method": "r²SCAN+U", "program": "dft", "energy_above_hull_meV_per_atom": 4, "magnetic_order": "antiferromagnetic"}, "notes_on_the_results": {"notes": ["Without a U, this fit gave KCuF₃ five times its measured temperature, so with spins on Cu none of the figures below is given as a value.", "They are fitted to E = −Σ J e·e over pairs of unit vectors, so a positive J favours parallel spins. There are 15 couplings, out to 7.6 Å, which take in those of longer bonds. Of the couplings, 3 are too small to tell from none, and taken as none. The fit has no separate term for 4 bonds within that reach, the shortest at 6.84 Å, so their couplings are either missing or taken in by others. The fit misses the energies by 0.02 meV per spin, where those energies span 46 meV per spin. The spins are Cu 1.0 and Ni 2.0 μB, by the orders' net moments.", "The chief couplings in meV, each with the first atom's number of such neighbours and how their spins lie: Cu–Ni −11.2 (2 at 3.82 Å, opposed), −11.1 (2 at 3.82 Å, opposed), +0.6 (2 at 4.19 Å, parallel); Cu–Cu −0.25 (2 at 5.41 Å, parallel), −0.16 (2 at 5.41 Å, parallel), +0.03 (4 at 5.66 Å, opposed), +0.03 (4 at 5.68 Å, opposed), −0.09 (2 at 7.65 Å, parallel); Ni–Ni −0.18 (2 at 5.41 Å, parallel), −0.14 (2 at 5.41 Å, parallel), −0.12 (4 at 5.66 Å, opposed), −0.18 (4 at 5.68 Å, opposed).", "All of one atom's couplings add up to: Cu +44.6, Ni +46.4 meV. In such a sum each counts as positive where it favours this order. In the model, parallel spins lie 45 meV per spin above this order, with the structure held.", "In the model this order is stable against every small turn, so no spiral, canting or other order lies lower.", "In a classical Monte Carlo (UppASD) it orders at 103 K, against 176 K in mean field. The Curie–Weiss temperature is −140 K for these classical spins.", "Magnons, by UppASD's linear spin-wave theory without anisotropy: their band is 89 meV wide, and long waves travel at 13 km/s in the fastest direction and 4.0 in the slowest.", "With the same couplings, quantum spins that all had one S would have mean-field and Curie–Weiss temperatures (S + 1)/S times as large as these classical ones. But the model's moments differ in size, and if the real spins do too, no such factor holds."]}, "run_times": {"this_property": ["r²SCAN+U single point, 22 runs (spin-polarised): from 13 s (20 atoms, 36 k-points) to 44 s (40 atoms, 24 k-points) on 16 vCPUs (AMD EPYC), summing to 11 min.", "r²SCAN+U single point, 2 runs (20 atoms, 36 k-points, spin-polarised): 28 to 29 s each on 4 vCPUs (AMD EPYC).", "UppASD, classical Heisenberg Monte Carlo temperature scan with the model's ground state and spin waves (4 spins and 38 couplings per cell, supercells of some thousands of spins): 35 s on 16 vCPUs (AMD EPYC).", "Together these used 3.2 vCPU-hours."]}}